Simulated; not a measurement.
{"formula": "Sc3Sb2Te", "space_group": "Immm", "property": "barrier to an atom's migration", "of": {"atom": "Sc", "mechanism": "vacancy", "path": "the easiest"}, "method": {"name": "r²SCAN+rVV10 in a supercell, on paths from nudged elastic bands in the learned potential PET-MAD", "program": "The DFT code, with UPET 0.3.1 and ASE 3.30 for the paths", "known_error": ""}, "notes": ["The barrier is the least energy, above the lowest form of one isolated vacancy, at which the hops that were found join into an endless path. The energy to make the vacancy, its binding to other defects, and zero-point motion are left out.", "The supercell has 48 atoms and repeats every 10.1 Å, with the crystal's lattice held. The vacancy is neutral, since the crystal is a metal.", "The potential's own figures and the size corrections come from structures that the learned potential PET-MAD relaxed and DFT didn't. The potential was trained on r²SCAN.", "Each energy has its own size correction, for the strain between the defect and its periodic copies, which the potential finds in a cell of 288 atoms.", "An element's sites are numbered in the order in which the structure lists them.", "The search follows a limited number of forms and hops, and can miss a lower path.", "Fixed settings of the search for hops, unless a run says otherwise: BFGS relaxes the defect's forms to 0.015 eV/Å or for 150 steps, whichever comes first. Each hop is first relaxed halfway along, in up to 5 of the roomiest ways past the atoms in between. Only hops that may bear on a barrier, and a few more, get a band, by one of those ways. Another way gets one only if its middle lies below that band's top, so a lower way can be missed. A band starts with 5 to 9 images between its ends, and has springs of 1 eV/Å² and the improved tangent. FIRE moves it to 0.3 eV/Å or for 25 steps, and then, with its top image climbing and looser limits for the others, to 0.04 eV/Å or for 80 steps. A band that passes a resting place is split there. A top image that hasn't settled is then moved on its own, by BFGS. A hop is given up if its ends relax to other places, if over 0.12 eV/Å is left on its top image, or if an atom jumps over 2.2 Å between images. In a larger cell BFGS relaxes each form and saddle to 0.01 eV/Å or for 110 steps, with a saddle kept from moving along its unstable mode, or along its band if none is found. It counts as lost there if its fastest atom's distance to one of its 4 nearest neighbours changes by over 0.3 Å. Any band still running 120 minutes into the search is stopped, and so is any relaxation at 180 minutes.", "Fixed settings of the denser bands in PET-MAD: up to 12 hops that still have no saddle, and may decide the easiest path or the barrier that was asked for, get such bands from two starts, and keep the lower. Those have 7 to 35 images between their ends, whatever number the run has set, and springs of 5 eV/Å². FIRE moves them whole for up to 250 steps, and only then do their top images climb, by BFGS. They are given up 220 minutes into the search, and in this potential the search's other two limits on time are 180 minutes longer than usual.", "Fixed settings of DFT's correction of a hop: it takes up to 10 quasi-Newton steps, which start from the potential's force constants and move no atom over 0.2 Å. They end once the next is predicted to change the energy by under 0.02 eV, or 0.06 after the last that is allowed, and that change is added. A saddle whose first forces reach 0.15 eV/Å (rms) is also tested by a step off it, if any step is left.", "The values leave out spin–orbit coupling."], "caution": "Some of these results are doubtful; see the notes after them.", "values": {"barrier_eV": 1.88, "path_crosses_the_crystal": "along a", "hops_calculated_in_DFT": [{"between": "Sc2 and Sc2", "length_Å": 4.14, "direction": "along a", "saddle_above_the_lowest_form_eV": 1.88}, {"between": "Sc2 and Sc2", "length_Å": 4.06, "saddle_above_the_lowest_form_eV": 2.04}, {"between": "Sc2 and Sc1", "length_Å": 4.18, "saddle_above_the_lowest_form_eV": 2.24}], "energy_above_the_lowest_form_eV": {"Sc2": 0.0, "Sc1": 0.01}, "neighbours_of_the_moving_atom": {"at_the_limiting_saddle": "1 Sb at 2.62 Å and 1 Te at 2.65 Å", "nearest_other_atom_there": "Sb at 3.38 Å", "nearest_Sb_there_had_they_not_moved": "2.08 Å", "nearest_Sb_when_it_is_on_its_lattice_site": "4 at 2.89 to 2.93 Å"}, "size_correction_in_the_barrier_eV": -0.39, "by_the_learned_potential_alone": {"barrier_eV": 1.8, "energies_along_the_limiting_hop_without_size_correction_eV": [0.02, 0.34, 1.19, 1.89, 2.17, 1.9, 1.18, 0.37, 0.02], "limiting_hop_bows_by_Å": 0.1}}, "structure": {"cell": {"a": 4.144, "b": 5.854, "c": 12.445}, "sites": [["Sc", "2a", 0, 0, 0], ["Sc", "4i", 0, 0, 0.3267], ["Sb", "4j", 0.5, 0, 0.1648], ["Te", "2d", 0.5, 0, 0.5]], "relaxed_in": "r²SCAN+rVV10", "starting_structure": "a calculated one from the Alexandria database"}, "ground_state": {"method": "r²SCAN+rVV10", "program": "dft", "energy_above_hull_meV_per_atom": 14, "magnetic_order": "none"}, "notes_on_the_results": {"notes": ["As the potential relaxes it, without DFT, the vacancy is lowest at Sc1. It is 0.04 eV higher at Sc2.", "The potential's figures are counted from its own lowest form, which it puts 0.04 eV below the one that is lowest in r²SCAN+rVV10.", "On the potential's vacancy and saddle, r²SCAN+rVV10 found forces of 0.07 eV/Å (rms). Relaxing them in r²SCAN+rVV10 moved atoms by up to 0.07 Å. That took 1 step for the vacancy and 1 step for the saddle.", "Of 9 candidate hops, the potential has a finished band for 6. The search dropped 3 of the 9 beforehand, for lying over about 5 eV halfway or for sliding to another resting place. With no correction for the cell's size, it has the limiting hop's top at 2.17 eV. The lowest hops that this calculation left to the potential are one from Sc2 to Sc2, of 4.31 Å along c, with its top at 2.21 eV; one from Sc2 to Sc1, of 4.07 Å along c, at 2.27 eV; one from Sc1 to Sc1, of 4.14 Å along a, at 2.59 eV.", "By the potential alone, on structures that it relaxed and with its size corrections, joining hops into one network in the ab plane takes 0.10 eV more than its own easiest path.", "Joining hops into one network in all three directions takes 2.17 eV, by a calculation that rests partly on structures which only the potential relaxed.", "In the supercell the potential has 2.17 eV for the saddle that limits its own easiest path, and on the same structures, with no atom moved, a second potential, PET-OMat, has 2.03 eV.", "The remaining notes are on the crystal's structure and ground state.", "The crystal lies 14 meV per atom above another structure of this formula, one built by analogy with a form of Sc₃P₂Te, in space group P6_3/mmc."]}, "run_times": {"this_property": ["The learned potential PET-MAD, relaxations and nudged elastic bands for a vacancy's hops, then single points of the smaller cell in PET-OMat (47 atoms, at least 6 paths, minima and saddles relaxed again with 287 atoms): 2.4 min on 16 vCPUs (AMD EPYC).", "The learned potential PET-MAD, finite-difference Hessian to precondition DFT's steps, 5 runs (47 atoms): 23 to 34 s each on 4 vCPUs (AMD EPYC), summing to 2.5 min.", "r²SCAN+rVV10 single point, 10 runs (47 atoms, 48 k-points): 35 s to 2.0 min each on 16 vCPUs (AMD EPYC), summing to 13 min.", "Together these used 4.2 vCPU-hours."]}}